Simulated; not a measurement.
{"formula": "CaAl2Si2O8", "space_group": "P-1", "property": "Seebeck coefficient against doping and temperature", "of": {"carriers": "electrons"}, "method": {"name": "Boltzmann equation at a constant relaxation time, on HSE06's bands with spin–orbit coupling, as our own script fitted them to its levels and r²SCAN's", "program": "The DFT code and BoltzTraP2 26.3.1", "known_error": "In our only tests with gaps over 1 eV in r²SCAN, on three oxides and TiCoSb, whose gaps reach 2.2 eV, it fell short of all 14 measured coefficients, typically by a third. Our checks add no k-points between the lines that a note describes, so a value can occasionally be off by several times what they show, above all where many bands cross near an edge, as in a supercell."}, "notes": ["Each mass is that of one parabolic band with as many electrons and the same conductivity or Seebeck coefficient.", "The values without an axis are for grains of all orientations side by side. In so low a symmetry the axes are the conductivity's principal ones, which are found anew at each doping and temperature.", "While one sign of carrier conducts, the coefficient depends on how the relaxation time changes with energy, and not on its length. The second set of values has scattering in proportion to the density of states, which in doped crystals missed measurements by more, nearly always falling short, and sometimes had the wrong sign.", "The highest power factor is sought among the dopings of 10¹⁷ to 10²¹ per cm³ that give the coefficient the carriers' own sign, and leave the Fermi level within 0.5 eV of the gap.", "Doping only moves the Fermi level in the static crystal's bands, which is crude at 10²¹ per cm³. Phonon drag and polarons are left out, and whether the crystal can be so doped or so heated isn't calculated.", "The remaining notes are on the crystal's structure and ground state.", "The gap in r²SCAN is typically 20 to 30% too narrow, by our tests."], "caution": "Some of these results are doubtful; see the notes after them.", "structure": {"cell": {"a": 8.149, "b": 8.765, "c": 9.474, "alpha": 89.68, "beta": 82.3, "gamma": 84.89}, "sites": [["Ca", "2i", 0.1892, 0.0816, 0.0767], ["Ca", "2i", 0.2677, 0.4224, 0.5], ["Al", "2i", 0.0238, 0.7778, 0.555], ["Al", "2i", 0.1114, 0.7278, 0.0475], ["Al", "2i", 0.3802, 0.4324, 0.8101], ["Al", "2i", 0.4997, 0.0598, 0.3112], ["Si", "2i", 0.0016, 0.4458, 0.2061], ["Si", "2i", 0.1064, 0.07, 0.706], ["Si", "2i", 0.4044, 0.7607, 0.4459], ["Si", "2i", 0.4762, 0.7462, 0.9544], ["O", "2i", 0.0066, 0.0651, 0.331], ["O", "2i", 0.0088, 0.7002, 0.8982], ["O", "2i", 0.026, 0.12, 0.8703], ["O", "2i", 0.0664, 0.3778, 0.3531], ["O", "2i", 0.089, 0.2071, 0.5901], ["O", "2i", 0.1337, 0.5592, 0.1377], ["O", "2i", 0.1828, 0.4658, 0.7539], ["O", "2i", 0.2282, 0.6983, 0.5108], ["O", "2i", 0.2924, 0.8255, 0.0217], ["O", "2i", 0.295, 0.0102, 0.7122], ["O", "2i", 0.3725, 0.9148, 0.3596], ["O", "2i", 0.3955, 0.2802, 0.9289], ["O", "2i", 0.4329, 0.1314, 0.1536], ["O", "2i", 0.4455, 0.5958, 0.8723], ["O", "2i", 0.4748, 0.2154, 0.4325], ["O", "2i", 0.4974, 0.3887, 0.6414]], "relaxed_in": "r²SCAN", "starting_structure": "a calculated one from the Materials Project"}, "values": {"net_doping_per_cm3": [1e+18, 1e+19, 1e+20, 1e+21], "seebeck_coefficient_microvolt_per_K": {"300 K": [-396, -206, -64, null], "600 K": [-486, -291, -118, null], "900 K": [-540, -343, -160, null]}, "seebeck_coefficient_with_scattering_by_density_of_states_microvolt_per_K": {"300 K": [-352, -166, -42, null], "600 K": [-440, -246, -84, null], "900 K": [-492, -296, -120, null]}, "seebeck_coefficient_by_axis_microvolt_per_K": {"best conducting": {"300 K": [-396, -206, -64, null], "600 K": [-486, -291, -118, null], "900 K": [-540, -343, -160, null]}, "second": {"300 K": [-396, -206, -64, null], "600 K": [-486, -291, -118, null], "900 K": [-540, -343, -161, null]}, "third": {"300 K": [-396, -206, -64, null], "600 K": [-486, -291, -118, null], "900 K": [-540, -343, -160, null]}}, "conductivity_over_relaxation_time_1e18_per_ohm_m_s": {"300 K": [0.059, 0.59, 5.7, null], "600 K": [0.058, 0.58, 5.6, null], "900 K": [0.057, 0.57, 5.6, null]}, "conductivity_over_relaxation_time_by_axis_1e18_per_ohm_m_s": {"best conducting": {"300 K": [0.06, 0.6, 5.8, null], "600 K": [0.059, 0.59, 5.7, null], "900 K": [0.058, 0.58, 5.7, null]}, "second": {"300 K": [0.059, 0.59, 5.7, null], "600 K": [0.058, 0.58, 5.6, null], "900 K": [0.057, 0.57, 5.5, null]}, "third": {"300 K": [0.059, 0.58, 5.7, null], "600 K": [0.057, 0.57, 5.6, null], "900 K": [0.056, 0.56, 5.5, null]}}, "fermi_level_above_the_conduction_band_bottom_eV": {"300 K": [-0.05, 0.02, 0.16, null], "600 K": [-0.16, -0.04, 0.15, null], "900 K": [-0.29, -0.11, 0.12, null]}, "conductivity_mass_in_electron_masses": {"300 K": [0.48, 0.48, 0.49, null], "600 K": [0.49, 0.49, 0.5, null], "900 K": [0.49, 0.5, 0.51, null]}, "seebeck_mass_in_electron_masses": {"300 K": [0.47, 0.47, 0.47, null], "600 K": [0.47, 0.47, 0.48, null], "900 K": [0.48, 0.48, 0.48, null]}, "highest_power_factor_over_relaxation_time_1e10_W_per_m_K2_s": {"300 K": 2.9, "600 K": 8.0, "900 K": 15}, "doping_at_that_power_factor_per_cm3": {"300 K": 3e+19, "600 K": 8e+19, "900 K": 2e+20}, "seebeck_coefficient_at_that_power_factor_microvolt_per_K": {"300 K": -132, "600 K": -133, "900 K": -130}, "gap_of_these_bands_eV": 6.72}, "ground_state": {"method": "r²SCAN", "program": "dft", "energy_above_hull_meV_per_atom": 4, "magnetic_order": "none"}, "notes_on_the_results": {"notes": ["The bands are r²SCAN's, corrected by a fit to HSE06's own levels at 36 k-points. Near the edges the fit misses a point that is left out of it by about 1 meV, on average.", "The bands have a gap of 6.72 eV, against a gap of 5.61 eV in r²SCAN with spin–orbit coupling.", "Within 0.3 eV of their bottom, the conduction bands have minima at Γ (one valley).", "The sums count the calculated bands' states within 1.2 eV of the band edges, with BoltzTraP2's limit on the Fermi function's argument (fd._FD_XMAX) set to 60. For the second set, our script finds the mean squared velocity at each energy in bins of 0.005 meV, on up to eight randomly shifted k-meshes.", "BoltzTraP2 interpolated the bands from 866 k-points that symmetry leaves distinct, and misses further points near the edges by about 1 meV. The crystal's lattice planes lie up to 9.4 Å apart, so each k-point near a band edge was put on a line of 16 across the zone, at right angles to those planes. As a check, the sums were repeated with lines of half as many, and with a Fourier series that is smoother from one line to the next, each time with other random shifts. That changes the given tables of Seebeck coefficients and conductivities by 2% or less, with a coefficient's size taken as at least 86 μV/K and at most 500.", "A null Seebeck coefficient at one doping is where the Fermi level would lie over 0.5 eV beyond the gap, which wasn't calculated."]}, "run_times": {"this_property": ["r²SCAN+SOC single point with band energies, 5 runs (52 atoms, 16 k-points): from 44 s (bands at 6 k-points) to 2.1 min (bands at 53 k-points) on 16 vCPUs (AMD EPYC), summing to 7.7 min.", "Gaussian-process model of a hybrid's correction to the bands, 3 runs: 2 s each on 4 vCPUs (Intel Xeon), summing to 6 s.", "HSE06+SOC single point with band energies, 5 runs (52 atoms, 8 k-points, bands at 6 k-points, light settings): 2.2 to 3.6 min each on 32 vCPUs (AMD EPYC), summing to 15 min.", "r²SCAN+SOC single point with band energies, 13 runs (52 atoms, 16 k-points): from 2.0 min (bands at 55 k-points) to 7.9 min (bands at 56 k-points) on 16 vCPUs (Intel Xeon), summing to 69 min.", "BoltzTraP2, band interpolation and Boltzmann transport, 3 runs (52 atoms, 27 bands): from 20 s (434 irreducible k-points) to 27 s (866 irreducible k-points) on 4 vCPUs (AMD EPYC), summing to 69 s.", "BoltzTraP2, band interpolation and search for valleys (52 atoms, 27 bands, 150 irreducible k-points): 3 s on 4 vCPUs (AMD EPYC).", "Together these used 29 vCPU-hours."]}}